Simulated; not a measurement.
{"property": "core-level binding energies and their shifts (XPS)", "surface": "diamond(100)-(2×1), with one H on each dimer atom", "species": "The face's own top atoms, with nothing added.", "structure_from": "r²SCAN+rVV10 in our DFT code relaxed it.", "series": ["Core levels of H-ended (100) faces, changing the semiconductor"], "slab": "The slab was cut from the bulk crystal, with 8 atomic layers and a back of H-ended dimers. The lowest 3 layers and their H are held. Here its cell has 128 C and 32 H in all, on 1.01 nm².", "definition": "A binding energy is the energy that takes one electron out of that atom's core shell, with the other electrons relaxed and the nuclei held, as in the main line of an X-ray photoelectron spectrum (XPS). It counts from the clean face's vacuum level, with the substrate's own lines held where they are on the clean face, as spectra are aligned in practice. A measured spectrum counts from the sample's Fermi level, and so lies several eV lower, so it's the distances between the lines here, the substrate's included, that compare with one. A shift is this line less the other, so that a positive one is a higher binding energy. Its initial-state part is the change in the depth of the shell's Kohn–Sham level without a hole, and its final-state part is the rest, which is negative where the hole is better screened. Satellites, multiplets and vibrations are left out.", "method": "Plane-wave PAW DFT in VASP 6.6.1, in r²SCAN, HSE06 and PBEsol, all on that one structure, with a cutoff of 450 eV, real-space projectors, Gaussian smearing of 0.05 eV, a shifted 2×2 mesh, and the Coulomb kernel cut off across the vacuum. The PAW files are C and H. Each energy is the difference of two self-consistent total energies, with and without the hole (ΔSCF). The hole is spherical and has no spin, and the rest of the core is frozen. The runs have no spin. The electron leaves the slab. Our own classical correction turns the thin slab, with a hole in every cell, into a thick solid with one hole. It treats the hole as a charge in a layered dielectric (after Komsa and Pasquarello, Phys. Rev. Lett. 110, 095505, 2013), whose permittivity is the slab's own answer to a field in r²SCAN. With a hole the bands' fillings are held, with few or no empty bands, so VASP's warnings of too few bands and of their order are expected. The energy is minimised until a step gains under 3 meV, or for at most 16 steps (twice, if those still gain over 30), in PBEsol from the ground state's orbitals, and then in each other functional from the last one's. That aims at the state which grows out of the ground state, though where the hole pulls an empty level down, electrons can drift into it. HSE06 took one point of that mesh, plus r²SCAN's change from there to the whole mesh. Charges are Bader's, from critic2, and count the hole's own. They're only a rough guide to a shift, since a hole makes its atom's basin swell, and the border between two atoms of one element moves easily. A bond here is a distance within about 0.4 Å of the sum of two covalent radii.", "scale": "The calculation gives only differences, so each functional is made to match one measured line of each element, which no shift depends on: C 1s at 290.84 eV in CH4 gas (as given by Wang and Chong, 2025).", "known_errors": "Our lab check was on bare and ended faces of Si, Ge, diamond and SiC, small organic molecules on Si and Ge, and bare III–V faces. r²SCAN missed 31 measured shifts between two lines of one element in one sample by 0.12 eV on average, or 25% of their mean size (HSE06 by 0.12 eV and PBEsol by 0.14 eV), and by 0.6 at most, and had the right sign in 24 of the 25 of 0.2 eV or more. It missed 6 distances between lines of unlike elements by 0.17 eV on average, or 0.06% (HSE06 by 0.16 eV and PBEsol by 0.24 eV), and by 0.3 at most. In a change of those from one species or surface to another it missed by 0.23 eV, or 25% of the changes' mean size. That met our own marks. On the molecules by which we chose the PAW files, r²SCAN's shifts differed on average from those of all-electron PySCF, whose whole core relaxes, by 0.05 eV for C (1%; 10 molecules; 0.03 eV in the final-state part alone). In tests on a few insulators and semiconductors, a line moved by 0.03 eV on average and 0.16 at most with the holes twice as far apart, at the same coverage (21 holes, in PBEsol); by 0.03 eV on average and 0.10 at most with a thicker slab (9 holes, in PBEsol); by 0.01 eV on average and 0.08 at most with a finer k-mesh (15 holes, in PBEsol); by 0.03 eV on average and 0.13 at most with a cutoff of 600 eV and exact projectors (9 holes, in r²SCAN). A line also depends on its structure: bonds 0.02 Å shorter moved one molecule's Hf 4f by 0.22 eV.", "substrate": {"about": "Its own lines are of a hole on one atom near the clean slab's middle, which is only 3 Å under its outermost atoms, moved by their initial-state shifts to the mean of that element's atoms there.", "binding_energy_eV": {"C 1s": {"r²SCAN": 288.3, "HSE06": 288.33, "PBEsol": 288.48}}, "standard_deviation_of_those_atoms'_levels_in_r²SCAN_eV": {"C": 0.28}, "electronic_permittivity_in_the_slab's_middle_in_r²SCAN": 6.0}, "lines": [{"line": "C 1s", "atom": "C1", "which_is": "C bonded to H and 3 C", "atoms_like_it_with_itself": 16, "bond_lengths_ang": {"H": [1.09], "C": [1.54, 1.54, 1.62]}, "height_over_the_clean_face's_outermost_heavy_atom_ang": 0.0, "binding_energy_eV": {"r²SCAN": 288.42, "HSE06": 288.47, "PBEsol": 288.56}, "shifts": [{"from": "the substrate's own line", "eV": {"r²SCAN": 0.12, "HSE06": 0.14, "PBEsol": 0.08}, "initial-state_part_in_r²SCAN_eV": -0.07, "final-state_part_in_r²SCAN_eV": 0.19}], "in_r²SCAN": {"bader_charge_without_and_with_the_hole_e": [-0.01, -0.98], "correction_for_the_hole's_images_already_included_eV": 2.45}}, {"line": "C 1s", "atom": "C2", "which_is": "C bonded to 4 C", "atoms_like_it_with_itself": 16, "bond_lengths_ang": {"C": [1.53, 1.54, 1.54, 1.56]}, "height_over_the_clean_face's_outermost_heavy_atom_ang": -0.8, "binding_energy_eV": {"r²SCAN": 288.33, "HSE06": 288.38, "PBEsol": 288.51}, "shifts": [{"from": "the substrate's own line", "eV": {"r²SCAN": 0.02, "HSE06": 0.05, "PBEsol": 0.03}, "initial-state_part_in_r²SCAN_eV": -0.05, "final-state_part_in_r²SCAN_eV": 0.07}], "in_r²SCAN": {"bader_charge_without_and_with_the_hole_e": [0.04, -0.98], "range_of_the_like_atoms'_initial-state_shifts_from_this_one_eV": [0.0, 0.07], "correction_for_the_hole's_images_already_included_eV": 2.38}}, {"line": "C 1s", "atom": "C3", "which_is": "C bonded to 4 C", "atoms_like_it_with_itself": 8, "bond_lengths_ang": {"C": [1.52, 1.52, 1.53, 1.54]}, "height_over_the_clean_face's_outermost_heavy_atom_ang": -1.8, "binding_energy_eV": {"r²SCAN": 287.98, "HSE06": 288.03, "PBEsol": 288.18}, "why_no_shift": "In this thin slab it's one of the atoms that set the substrate's own line.", "in_r²SCAN": {"bader_charge_without_and_with_the_hole_e": [-0.03, -1.04], "correction_for_the_hole's_images_already_included_eV": 2.34}}, {"line": "C 1s", "atom": "C4", "which_is": "C bonded to 4 C", "atoms_like_it_with_itself": 8, "bond_lengths_ang": {"C": [1.56, 1.56, 1.56, 1.58]}, "height_over_the_clean_face's_outermost_heavy_atom_ang": -1.6, "binding_energy_eV": {"r²SCAN": 288.58, "HSE06": 288.65, "PBEsol": 288.75}, "why_no_shift": "In this thin slab it's one of the atoms that set the substrate's own line.", "in_r²SCAN": {"bader_charge_without_and_with_the_hole_e": [0.02, -0.91], "correction_for_the_hole's_images_already_included_eV": 2.33}}], "agreement_of_the_functionals": {"shifts_whose_sign_they_agree_on": 0, "shifts_whose_sign_they_disagree_on": 0, "other_shifts_within_0.1_eV_of_zero_in_one_or_more": 2, "their_mean_span": "0.04 eV, where the shifts are nearly zero"}, "structure": {"about": "In Å, with z along the outward normal. The atoms with lines are numbered, and the slab's nearest atoms follow.", "cell_ang": [[10.062, 0.0, 0.0], [0.0, 10.062, 0.0], [0.0, 0.0, 19.0]], "atoms": ["C1 0.00 0.00 0.00", "C2 1.26 1.99 -0.79", "C3 -3.77 0.84 -1.79", "C4 -1.26 -1.71 -1.61", "H 0.00 -0.44 1.00", "C -5.03 0.83 -2.65", "C -2.52 0.83 -2.65", "C 1.26 0.84 -1.79", "C -3.77 1.99 -0.79", "C 1.26 -0.35 -0.81", "C -3.77 -0.35 -0.81", "C -1.26 -0.35 -0.81", "C 2.52 1.62 0.02", "C 0.00 1.62 0.02", "C 0.00 -1.71 -2.53", "C -2.52 -1.71 -2.53", "C 1.26 3.32 -1.61", "C -1.26 -3.05 -0.79", "H 2.52 2.04 1.03", "H 0.00 2.04 1.03", "C -5.03 1.62 0.02", "C -2.52 1.62 0.02", "C -1.26 0.84 -1.79", "C -5.03 0.00 0.00", "C -2.52 0.00 0.00", "C -5.03 -0.46 -3.43", "C -2.52 -0.46 -3.43", "C -1.26 1.99 -0.79"]}, "run_times": ["the ground state of a slab in VASP, in PBEsol and then r²SCAN, with its answer to a field (160 atoms): 385 s on 16 vCPUs (AMD EPYC).", "the ground state of a slab in VASP, in PBEsol and then r²SCAN and then HSE06 (160 atoms): 1,212 s on 16 vCPUs (AMD EPYC).", "a core hole of a slab in VASP, in PBEsol and then r²SCAN, 5 runs (160 atoms): 257 to 347 s each on 16 vCPUs (AMD EPYC, Intel Xeon).", "a core hole of a slab in VASP, in PBEsol and then r²SCAN and then HSE06, 5 runs (160 atoms): 504 to 1,047 s each on 16 vCPUs (AMD EPYC)."]}